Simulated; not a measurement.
{"material": "amorphous Si₅₃B₃₃Zr₁₄ oxynitride with 37% N", "family": "silicate glasses and oxynitrides", "design": {"base": "Si", "second": "B", "second_percent": 33, "third": "Zr", "third_percent": 14, "fourth": null, "fourth_percent": 0, "nitrogen": 37}, "nominal_atomic_percent": {"B": 12.95, "N": 22.48, "O": 38.28, "Si": 20.8, "Zr": 5.49}, "method": "One cell of this glass, which learned potentials quenched from the melt and DFT then relaxed. One cell's values scatter about the glass's. Springs kept the hot anions from pairing. So fast a quench leaves more disorder than a real glass has, and the composition may really crystallise or unmix. VASP then calculated the cells in r²SCAN+rVV10 at one k-point, without spin. A cell counts as relaxed if no force is over 0.15 eV/Å. A learned potential proposes how the ions follow a strain or a field, and directions in which it slides are pinned. That can leave one cell's modulus a fifth too high. The moduli are Voigt's averages, an upper bound. Neighbours are counted within 1.32 times the cation's usual distance to its three nearest anions, and their means are over the cations. The mean bond length averages each kind of bond's median. The formation energy is from the elements' crystals and molecules, whose runs had their own cutoff and k-meshes, with no correction. The electrons' responses are plain r²SCAN's. The spectrum is of independent electrons on a finer mesh, with the empty bands raised by HSE06's shift. Tauc's line is fitted where α is 30,000 to 100,000 per cm, and no gap is given where it ends well below the cells' lowest transitions. The index is at 633 nm, from ε∞ in a finite field, with that spectrum's dispersion.", "check_against_measurements": {"summary": "Against measurements on dense films and bulk glasses of oxides and oxynitrides, this method's mean error, and its root-mean-square error in a change, were: density 1% low and 5% (45 cases); Young's modulus 18% low and 21% (29 cases); index 1% high and 3% (34 cases); dielectric constant κ 3% low and 37% (76 cases); Tauc gap 13% low and 23% (31 cases, and 1 with no value). Over amorphous materials of all sorts, they were 1% high and 2% for 50 bond lengths, and 1% high and 13% for 53 coordination numbers. No formation energy or thermal conductivity was compared.", "properties": {"density": {"bar": "met", "least_change_taken_as_resolved": "12%"}, "Young's modulus": {"bar": "missed, with an error in a change of 21% (23% among films), against a bar of 11% and 64% for predicting no change", "least_change_taken_as_resolved": "26%"}, "refractive index": {"bar": "missed, with an error in a change of 4.1% among films, against a bar of 3.5% and 19% for predicting no change", "least_change_taken_as_resolved": "7%"}, "dielectric constant κ": {"bar": "missed, with an error in a change of 37% (45% among films), against a bar of 15% and 90% for predicting no change", "least_change_taken_as_resolved": "57%"}, "Tauc gap": {"bar": "missed, with an error in a change of 23%, against a bar of 9% and 39% for predicting no change", "least_change_taken_as_resolved": "26%"}, "mean bond length": {"bar": "missed, with an error in a change of 2.7% among films, against a bar of 2% and 22% for predicting no change", "least_change_taken_as_resolved": "4%"}, "mean coordination number": {"bar": "missed, with an error in a change of 13% (15% among films), against a bar of 10% and 69% for predicting no change", "least_change_taken_as_resolved": "17%"}}}, "caution": "Some of these results are doubtful; see the notes after them.", "atoms_in_the_cell": {"B": 13, "N": 23, "O": 39, "Si": 22, "Zr": 5}, "density_g_per_cm3": 2.762, "youngs_modulus_gpa": 86.52, "mean_coordination": 3.925, "mean_bond_length_angstrom": 1.714, "formation_energy_ev_per_atom": -2.131, "static_dielectric_constant": 6.179, "refractive_index": 1.755, "bulk_modulus_gpa": 56.533, "shear_modulus_gpa": 34.749, "electronic_dielectric_constant": 2.999, "hse06_gap_between_levels_at_gamma_ev": 3.679, "failures": [], "structure_from_the_learned_potential": {"cubic_cell_side_angstrom": 10.921, "positions_angstrom": {"B": [[8.401, 6.129, 10.495], [4.237, 0.756, 10.246], [1.42, 8.66, 6.61], [7.115, 0.183, 2.032], [5.042, 9.999, 8.8], [0.727, 7.173, 2.438], [0.139, 9.591, 1.941], [3.859, 8.754, 3.947], [3.068, 10.563, 7.156], [8.811, 2.137, 2.714], [8.149, 7.869, 4.0], [0.872, 3.765, 5.114], [9.094, 5.788, 4.89]], "N": [[6.868, 7.451, 6.157], [5.862, 2.134, 8.229], [7.53, 7.221, 10.579], [8.982, 8.676, 4.92], [1.475, 6.08, 1.877], [8.372, 8.086, 8.006], [0.718, 8.35, 1.576], [1.143, 7.412, 7.275], [8.224, 1.168, 1.83], [4.006, 2.031, 10.018], [5.687, 4.451, 9.631], [6.144, 9.166, 8.671], [10.832, 4.124, 10.527], [6.222, 0.571, 3.172], [4.639, 10.411, 10.149], [6.197, 4.285, 6.62], [9.278, 3.426, 2.228], [6.877, 10.141, 1.0], [3.674, 4.254, 7.601], [9.646, 6.366, 6.095], [0.477, 4.904, 7.911], [8.581, 1.897, 4.16], [8.548, 6.503, 3.764]], "O": [[3.617, 5.8, 0.607], [5.826, 5.756, 4.295], [8.78, 0.45, 10.224], [0.243, 7.301, 3.741], [1.709, 3.074, 4.304], [10.655, 9.866, 3.231], [0.457, 1.405, 10.265], [6.261, 1.648, 5.712], [6.255, 5.259, 1.533], [1.042, 5.096, 5.412], [3.306, 8.267, 2.849], [10.232, 9.62, 9.629], [0.705, 9.149, 5.569], [8.787, 4.437, 4.788], [3.436, 4.206, 2.641], [8.396, 2.653, 6.777], [8.582, 2.948, 10.607], [6.833, 8.174, 3.647], [10.764, 3.007, 5.636], [8.791, 5.425, 0.771], [6.448, 3.394, 3.881], [2.501, 9.352, 7.092], [2.293, 8.369, 9.931], [4.238, 10.543, 1.676], [5.558, 6.55, 8.28], [2.061, 3.43, 0.714], [10.83, 10.645, 1.082], [6.39, 1.885, 10.916], [3.699, 1.64, 3.339], [4.841, 8.14, 0.569], [4.44, 7.913, 4.905], [4.324, 10.668, 7.777], [2.568, 0.864, 6.822], [1.92, 3.112, 8.999], [2.518, 5.967, 9.158], [4.001, 10.109, 4.235], [0.155, 6.813, 9.75], [4.141, 3.628, 5.018], [8.922, 5.549, 9.342]], "Si": [[6.764, 2.658, 6.931], [6.605, 7.792, 7.808], [5.593, 4.321, 5.018], [4.513, 0.262, 3.14], [5.265, 4.916, 8.004], [5.283, 9.708, 0.707], [7.963, 1.554, 0.194], [2.183, 4.627, 8.328], [10.539, 5.329, 9.344], [0.318, 6.009, 6.607], [3.225, 3.113, 3.777], [5.629, 2.773, 9.793], [10.432, 0.044, 10.486], [1.096, 2.911, 10.427], [9.196, 2.938, 5.382], [1.538, 7.306, 9.018], [2.538, 4.86, 1.457], [6.873, 1.736, 4.21], [10.621, 8.725, 4.369], [8.605, 7.752, 6.367], [9.482, 3.914, 0.615], [5.932, 7.355, 4.76]], "Zr": [[7.731, 4.905, 2.739], [2.642, 7.728, 0.985], [8.174, 9.074, 9.786], [3.706, 2.128, 7.877], [5.624, 6.221, 10.906]]}}, "structure_relaxed_by_dft": {"cubic_cell_side_angstrom": 10.911, "positions_angstrom": {"B": [[8.393, 6.121, 10.485], [4.223, 0.779, 10.268], [1.405, 8.671, 6.599], [7.127, 0.158, 2.036], [5.038, 10.009, 8.794], [0.706, 7.159, 2.439], [0.132, 9.578, 1.921], [3.835, 8.738, 3.941], [3.068, 10.568, 7.132], [8.832, 2.114, 2.722], [8.132, 7.847, 3.956], [0.875, 3.768, 5.112], [9.105, 5.783, 4.866]], "N": [[6.837, 7.45, 6.145], [5.873, 2.115, 8.248], [7.526, 7.219, 10.576], [8.948, 8.664, 4.884], [1.437, 6.06, 1.866], [8.343, 8.095, 7.982], [0.688, 8.324, 1.558], [1.128, 7.425, 7.266], [8.231, 1.148, 1.837], [4.0, 2.05, 10.015], [5.685, 4.446, 9.63], [6.122, 9.16, 8.658], [10.829, 4.117, 10.507], [6.23, 0.551, 3.181], [4.643, 10.426, 10.14], [6.207, 4.269, 6.629], [9.293, 3.407, 2.232], [6.874, 10.114, 0.997], [3.679, 4.261, 7.607], [9.627, 6.368, 6.081], [0.489, 4.912, 7.899], [8.595, 1.879, 4.175], [8.55, 6.485, 3.736]], "O": [[3.601, 5.799, 0.629], [5.824, 5.726, 4.295], [8.779, 0.448, 10.216], [0.259, 7.322, 3.755], [1.713, 3.08, 4.295], [10.644, 9.869, 3.211], [0.472, 1.405, 10.241], [6.272, 1.63, 5.729], [6.245, 5.261, 1.519], [1.033, 5.106, 5.399], [3.268, 8.274, 2.837], [10.243, 9.624, 9.57], [0.665, 9.175, 5.581], [8.8, 4.426, 4.782], [3.45, 4.21, 2.649], [8.404, 2.645, 6.791], [8.582, 2.94, 10.606], [6.801, 8.131, 3.626], [10.769, 3.005, 5.649], [8.783, 5.41, 0.773], [6.455, 3.362, 3.895], [2.502, 9.355, 7.062], [2.281, 8.39, 9.914], [4.237, 10.555, 1.672], [5.543, 6.548, 8.277], [2.063, 3.42, 0.725], [10.819, 10.622, 1.049], [6.388, 1.888, 0.023], [3.715, 1.639, 3.359], [4.819, 8.143, 0.562], [4.406, 7.87, 4.882], [4.311, 10.679, 7.775], [2.56, 0.886, 6.801], [1.921, 3.122, 8.985], [2.523, 5.981, 9.155], [3.998, 10.091, 4.235], [0.153, 6.807, 9.743], [4.146, 3.612, 5.033], [8.912, 5.546, 9.325]], "Si": [[6.772, 2.641, 6.956], [6.578, 7.797, 7.793], [5.606, 4.293, 5.031], [4.523, 0.26, 3.146], [5.265, 4.908, 8.008], [5.272, 9.706, 0.694], [7.962, 1.545, 0.211], [2.189, 4.642, 8.319], [10.528, 5.32, 9.329], [0.306, 6.018, 6.597], [3.232, 3.112, 3.783], [5.625, 2.767, 9.802], [10.433, 0.053, 10.444], [1.107, 2.911, 10.412], [9.2, 2.932, 5.393], [1.528, 7.317, 9.002], [2.526, 4.852, 1.472], [6.889, 1.708, 4.228], [10.595, 8.741, 4.367], [8.577, 7.755, 6.344], [9.491, 3.905, 0.624], [5.906, 7.331, 4.75]], "Zr": [[7.712, 4.884, 2.73], [2.614, 7.725, 0.976], [8.183, 9.059, 9.776], [3.708, 2.137, 7.86], [5.6, 6.233, 10.888]]}}, "notes_on_the_results": {"known_limit": "Over the 6 cells of amorphous Si₅₃B₃₃Zr₁₄ oxynitride with 37% N, 11 of the 79 B atoms have only two neighbours. The learned potential's fast quench often leaves such atoms, so boron's coordination here, and the properties that depend on it, needn't be a real glass's."}, "run_times": ["melt and quench on the learned potential PET-MAD-S 1.6 (with VASP's single points, to correct its pressure), 6 runs (99 to 102 atoms): 6,451 to 6,958 s each on 4 vCPUs (AMD EPYC).", "r²SCAN+rVV10 relaxation in VASP, 6 runs (99 to 102 atoms): 346 to 1,730 s each on 16 vCPUs (AMD EPYC, Intel Xeon).", "r²SCAN response to a field in VASP, 4 runs (99 to 102 atoms): 1,110 to 3,690 s each on 16 vCPUs (AMD EPYC, Intel Xeon).", "r²SCAN+rVV10 force constants in VASP, 4 runs (99 to 102 atoms): 607 to 1,785 s each on 16 vCPUs (AMD EPYC, Intel Xeon).", "r²SCAN+rVV10 elastic constants in VASP, 6 runs (99 to 102 atoms): 600 to 1,583 s each on 16 vCPUs (AMD EPYC, Intel Xeon).", "HSE06 levels in VASP, 4 runs (99 to 102 atoms): 147 to 277 s each on 16 vCPUs (AMD EPYC, Intel Xeon).", "r²SCAN optical spectrum in VASP, 4 runs (99 to 102 atoms): 580 to 742 s each on 16 vCPUs (AMD EPYC, Intel Xeon)."]}